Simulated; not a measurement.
{"formula": "MgAgAl", "space_group": "Pnma", "property": "plasma frequency and Fermi velocity", "method": {"name": "r²SCAN", "program": "The DFT code and BoltzTraP2 26.3.1", "known_error": "In our tests on 28 metals, its plasma frequencies missed the measured ones by 13% in the median and were mostly too high, most of all in the magnets Fe and FeSn, at 1.7 and 2.6 times the measured."}, "notes": ["BoltzTraP2 interpolated the bands from 1104 irreducible k-points. The sums over the Fermi surface are at 300 K, without spin–orbit coupling. The plasma frequency is Drude's, unscreened. All electrons are taken to have one mean free path λ, which isn't calculated. Correlations that make electrons heavier are left out."], "values": {"plasma_frequency_eV": 5.69, "rms_fermi_velocity_1e5_m_per_s": 8.99, "resistivity_times_mean_free_path_1e-16_ohm_m2": 14.3, "lowest_plasma_frequency_eV": 5.23, "highest_plasma_frequency_eV": 6.04, "resistivity_times_mean_free_path_along_best_axis_1e-16_ohm_m2": 13.4, "resistivity_times_mean_free_path_along_worst_axis_1e-16_ohm_m2": 16.5}, "structure": {"cell": {"a": 6.201, "b": 4.259, "c": 8.289}, "sites": [["Mg", "4c", 0.0511, 0.25, 0.1628], ["Ag", "4c", 0.2611, 0.25, 0.8397], ["Al", "4c", 0.1465, 0.25, 0.5314]], "relaxed_in": "r²SCAN", "starting_structure": "a calculated one from the Open Quantum Materials Database"}, "ground_state": {"method": "r²SCAN", "program": "dft", "energy_above_hull_meV_per_atom": 27, "magnetic_order": "none"}, "notes_on_the_results": {"notes": ["The plasma frequency is 6.04 eV along a, 5.75 along b and 5.23 along c, with a root mean square of 5.69. On their own k-mesh, these sums have 0.28 states per eV and atom at the Fermi level.", "The resistivity times λ is 13.4 × 10⁻¹⁶ Ω m² along b, 13.4 along a and 16.5 along c, with a harmonic mean of 14.3.", "The remaining notes are on the crystal's structure and ground state.", "The crystal lies 27 meV per atom above another structure of this formula, one from our own calculations in space group Cmcm."]}, "run_times": {"this_property": ["r²SCAN single point with band energies, 7 runs (12 atoms, 210 k-points): from 7 s (bands at 320 k-points) to 27 s (bands at 1,104 k-points) on 16 vCPUs (AMD EPYC), summing to 90 s.", "BoltzTraP2, band interpolation and Boltzmann transport, 4 runs (12 atoms): from 11 s (9 bands, 69 irreducible k-points) to 25 s (10 bands, 1,104 irreducible k-points) on 4 vCPUs (AMD EPYC), summing to 63 s.", "Together these used 28 vCPU-minutes."]}}